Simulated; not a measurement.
{"formula": "Tm4B3C4", "space_group": "P-1", "property": "optical response and colour of a metal", "method": {"name": "r²SCAN", "program": "our DFT code", "known_error": "In our tests on 21 metals, its reflectance near 633 nm missed the measured one by 4 percentage points in the median, but by 19 to 28 in copper, TiN and AuAl₂, and in an earlier test by 38 in VN."}, "notes": ["The spectrum is that of independent particles, without local fields or spin–orbit coupling. The free electrons' damping isn't calculated, but taken as 0.1 eV. The transitions between bands are smeared by 0.1 eV, and their lifetimes, which would smooth peaks and dips, are left out.", "A reflectance is a flat surface's at normal incidence, and the colour is that of its mirror reflection in daylight. They and ε are means over polarisations. The film is free-standing and has that mean ε, and the sunlight is AM1.5G. The sphere is far smaller than the wavelength, and a value for a range is a mean over photon energy. The dip is the lowest clear local minimum from 390 to 750 nm, and its place is only rough.", "The 4f electrons of Tm are held in the core, so every transition from or to them is missing.", "The lowest plasmon is taken as the first energy at which ε₁ rises through zero with an ε₂ under 2, or under 5 if that zero is sharp. The strongest peak of energy loss can lie far higher. Over 8 eV ε₁ often grazes zero, so the plasmon can be many eV wide, and another zero could have counted. Its energy hasn't been tested against measurement.", "The remaining notes are on the crystal's structure and ground state.", "Tm is calculated as trivalent, with its 4f electrons held in the core, so their moment and levels are left out. Its PAW file is pslibrary's, regenerated with an added f projector that was set by agreement with VASP."], "structure": {"cell": {"a": 3.437, "b": 3.529, "c": 11.8, "alpha": 92.59, "beta": 96.72, "gamma": 90.1}, "sites": [["Tm", "2i", 0.1903, 0.9778, 0.3496], ["Tm", "2i", 0.3967, 0.5506, 0.8592], ["B", "1a", 0, 0, 0], ["B", "2i", 0.2641, 0.5061, 0.5411], ["C", "2i", 0.0991, 0.9414, 0.1217], ["C", "2i", 0.3169, 0.5253, 0.6688]], "relaxed_in": "r²SCAN", "starting_structure": "a calculated one from the Materials Project"}, "values": {"unscreened_plasma_energy_of_free_electrons_eV": 3.4, "least_unscreened_plasma_energy_over_polarisations_eV": 1.94, "polarisation_of_plasmon_and_onset": "in the direction in which the crystal conducts best", "lowest_plasmon_eV": 18.46, "interband_onset_eV": null, "reflectance_percent": {"450 nm": 29, "550 nm": 30, "633 nm": 31, "650 nm": 31}, "permittivity_at_633_nm": {"ε1": 5.5, "ε2": 8.1}, "dip_in_reflectance": {"wavelength_nm": 460, "reflectance_percent": 28}, "interband_ε2": {"0.5 eV": 14, "0.75 eV": 9.0, "1 eV": 7.0, "1.25 eV": 6.3, "1.5 eV": 6.9, "2 eV": 7.8, "3 eV": 8.0, "5 eV": 6.1}, "colour_CIELAB": {"L*": 62, "a*": -1, "b*": 2, "C*": 2}, "sunlight_absorbed_by_an_opaque_piece_percent": 61, "daylight_through_a_10_nm_film_percent": 47, "width_of_hyperbolic_range_eV": 0.28, "absorption_of_a_small_sphere_in_water_um2_per_um3": {"400 to 700 nm": 14, "700 to 1350 nm": 13}, "mean_interband_ε2_from_800_to_2500_nm": 8.0}, "ground_state": {"method": "r²SCAN", "program": "our DFT code", "energy_above_hull_meV_per_atom": 0, "magnetic_order_without_4f_moments": "none"}, "notes_on_the_results": {"notes": ["The free electrons' plasma energy is 3.40 eV (4.1 along a, 3.7 along b and 1.9 perpendicular to the ab plane). The plasmon is given for light polarised in the direction in which the crystal conducts best. That polarisation's ε₁ first rises through zero at 1.61 eV, but with an ε₂ of 4.7 that is too damped to count as a plasmon. With such a loss a zero counts only if its width is under a fifth of its energy, and this one's width is 0.87 eV. The lowest zero that is sharp, or has little loss, is the plasmon at 18.46 eV.", "Up to 8 eV, the mean ε₂ of the transitions between bands has a local peak of 8.3 at 2.4 eV. For light polarised in the direction in which the crystal conducts best, the ε₂ of the transitions between bands is already over 1 at 0.3 eV, the lowest energy that is looked at, so no onset is given. A clear window, in which it stays under 1 just above the plasmon, is looked for only where the plasmon lies under 5 eV.", "At 633 nm, by axis, ε is 2.4 + 4.7i at 10° from a, 3.7 + 6.4i at 10° from b and 10 + 13i nearly perpendicular to the ab plane. Depending on the polarisation, the reflectance runs from 23 to 41%, a contrast of 18 points.", "Between 0.5 and 5 eV, a small sphere of it in water absorbs with its most prominent peak at 1.44 eV, where its cross-section for each volume is 15 μm² per μm³ and ε is −2.1 + 5.2i for the polarisation that absorbs most. By 5 eV that cross-section has risen further, to 43. The sphere's plasmon needs ε₁ near −3.5 and a small ε₂.", "From 0.92 eV to 1.20 eV the crystal is hyperbolic: ε₁ is negative for one polarisation and positive for another, and in both larger in size than ε₂. The loss matters least at 1.07 eV, where ε is −9.8 + 7.8i along a and 12 + 9.2i nearly perpendicular to the ab plane. Its lower end is set by the positive ε₁, and just beyond it ε is 10 + 10i nearly perpendicular to the ab plane. Its upper end is set by the negative ε₁, and just beyond it ε is −6.2 + 6.2i at 3° from a."]}, "run_times": {"this_property": ["Our DFT code, r²SCAN single point with independent-particle optics (11 atoms, 396 k-points, 66 empty bands): 7.6 min on 16 vCPUs (AMD EPYC)."]}}